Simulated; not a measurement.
{"formula": "La2CuAg", "space_group": "Pmc2_1", "property": "optical response and colour of a metal", "method": {"name": "r²SCAN", "program": "dft", "known_error": "In our tests on 21 metals, its reflectance near 633 nm missed the measured one by 4 percentage points in the median, but by 19 to 28 in copper, TiN and AuAl₂, and in an earlier test by 38 in VN."}, "notes": ["The spectrum is that of independent particles, without local fields or spin–orbit coupling. The free electrons' damping isn't calculated, but taken as 0.1 eV. The transitions between bands are smeared by 0.1 eV, and their lifetimes, which would smooth peaks and dips, are left out.", "A reflectance is a flat surface's at normal incidence, and the colour is that of its mirror reflection in daylight. They and ε are means over polarisations. The film is free-standing and has that mean ε, and the sunlight is AM1.5G. The sphere is far smaller than the wavelength, and a value for a range is a mean over photon energy.", "r²SCAN puts the filled d bands of Cu and Ag too high, so any transitions from them begin too low, in a true metal by some tenths of an eV. r²SCAN misplaces the f levels of La, so the transitions from or to them are unreliable.", "The lowest plasmon is taken as the first energy at which ε₁ rises through zero with an ε₂ under 2, or under 5 if that zero is sharp. The strongest peak of energy loss can lie far higher. Over 8 eV ε₁ often grazes zero, so the plasmon can be many eV wide, and another zero could have counted. Its energy hasn't been tested against measurement."], "structure": {"cell": {"a": 4.804, "b": 5.83, "c": 7.642}, "sites": [["La", "2a", 0, 0.1441, 0], ["La", "2b", 0.5, 0.3844, 0.3607], ["Cu", "2a", 0, 0.3576, 0.6395], ["Ag", "2b", 0.5, 0.1174, 0.7108]], "relaxed_in": "r²SCAN", "starting_structure": "a calculated one from the Open Quantum Materials Database"}, "values": {"unscreened_plasma_energy_of_free_electrons_eV": 2.36, "least_unscreened_plasma_energy_over_polarisations_eV": 2.05, "polarisation_of_plasmon_and_onset": "along c", "lowest_plasmon_eV": 10.92, "interband_onset_eV": null, "reflectance_percent": {"450 nm": 48, "550 nm": 58, "633 nm": 63, "650 nm": 65}, "permittivity_at_633_nm": {"ε1": -8.8, "ε2": 13}, "interband_ε2": {"0.5 eV": 75, "0.75 eV": 60, "1 eV": 46, "1.25 eV": 40, "1.5 eV": 27, "2 eV": 12, "3 eV": 6.6, "5 eV": 4.3}, "plasmonic_quality_−ε1/ε2_at_633_nm": 0.69, "colour_CIELAB": {"L*": 81, "a*": 1, "b*": 10, "C*": 10}, "sunlight_absorbed_by_an_opaque_piece_percent": 37, "daylight_through_a_10_nm_film_percent": 36, "width_of_hyperbolic_range_eV": 0.0, "absorption_of_a_small_sphere_in_water_um2_per_um3": {"400 to 700 nm": 26, "700 to 1350 nm": 4.5}, "mean_interband_ε2_from_800_to_2500_nm": 48}, "ground_state": {"method": "r²SCAN", "program": "dft", "energy_above_hull_meV_per_atom": 16, "magnetic_order": "none"}, "notes_on_the_results": {"notes": ["The free electrons' plasma energy is 2.36 eV (2.0 along a, 2.3 along b and 2.7 along c). The plasmon is given for light polarised along c, where the crystal conducts best. With the transitions between bands, the lowest plasmon lies at 10.92 eV, where that polarisation's ε₁ rises through zero and ε₂, with the free electrons' part, is 0.67.", "Up to 8 eV, the mean ε₂ of the transitions between bands has local peaks of 9.5 at 3.6 eV and 4.5 at 6.5 eV. For light polarised along c, the ε₂ of the transitions between bands is already over 1 at 0.3 eV, the lowest energy that is looked at, so no onset is given. A clear window, in which it stays under 1 just above the plasmon, is looked for only where the plasmon lies under 5 eV.", "At 633 nm, by axis, ε is −4.2 + 12i along a, −10 + 15i along b and −12 + 11i along c. Depending on the polarisation, it reflects 54% along a, 65% along b and 71% along c, a contrast of 18 points by the unrounded values.", "Between 0.5 and 5 eV, a small sphere of it in water absorbs with its most prominent peak at 3.00 eV, where its cross-section for each volume is 39 μm² per μm³ and ε is −4.7 + 6.8i for the polarisation that absorbs most. By 5 eV that cross-section has risen further, to 106. The sphere's plasmon needs ε₁ near −3.5 and a small ε₂.", "From 2.83 eV to 3.77 eV, ε₁ is negative for one polarisation and positive for another, and that is the widest of several such stretches. But to count as hyperbolic it has to be larger in size than ε₂ in both, and no such range is 0.05 eV wide. Within that stretch it comes nearest at 3.12 eV, where ε is 2.7 + 6.2i along a, −3.0 + 7.0i along b and −0.54 + 7.8i along c."]}, "run_times": {"this_property": ["r²SCAN single point with independent-particle optics (8 atoms, 280 k-points, 140-point k-mesh for the optics, 168 bands, k·p interpolation between the k-points): 2.8 min on 4 vCPUs (AMD EPYC)."]}}